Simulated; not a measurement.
{"formula": "PbTe", "space_group": "Fm-3m", "property": "relaxed structure and ground state", "method": {"name": "r²SCAN+rVV10", "program": "dft", "spin_orbit_shift_from": {"band gap": "r²SCAN+rVV10+SOC", "formation energy": "r²SCAN+rVV10+SOC"}, "in_general": "The crystal is relaxed with density functional theory in a plane-wave PAW code, using r²SCAN+rVV10, with spin. That is r²SCAN, a meta-GGA functional, with the nonlocal rVV10 term for dispersion forces. DFT starts from a learned potential's guess (PET-MAD or PET-OMat) where that lies near the starting structure, and from the starting structure too where the guess goes far. A few collinear magnetic orders are tried wherever a moment survives, and the relaxation keeps the starting symmetry unless such an order lowers it. All this is at 0 K, for perfectly ordered crystals, without zero-point energy, spin–orbit coupling or a Hubbard U."}, "values": {"volume_Å3_per_atom": 34.2, "density_g_per_cm3": 8.13, "formation_energy_eV_per_atom": -0.489, "cohesive_energy_eV_per_atom": 3.29, "band_gap_eV": 1.02, "least_direct_gap_eV": 1.02, "formation_energy_with_spin_orbit_eV_per_atom": -0.394, "band_gap_with_spin_orbit_eV": 0.09, "magnetic_order": "none"}, "structure": {"cell": {"a": 6.492}, "sites": [["Pb", "4a", 0, 0, 0], ["Te", "4b", 0.5, 0.5, 0.5]], "relaxed_in": "r²SCAN+rVV10", "starting_structure": "a measured one from the Crystallography Open Database", "before_relaxation": {"space_group": "Fm-3m", "cell": {"a": 6.454}, "sites": [["Pb", "4a", 0, 0, 0], ["Te", "4b", 0.5, 0.5, 0.5]]}}, "measured": ["Measured at 298 K: a = 6.454 Å (Noda et al., Acta Crystallographica C, 1987; COD 9011358). The relaxed volume is 1.8% larger."], "notes_on_the_results": {"notes": ["Relaxed PbTe: space group Fm-3m, 2 atoms in the primitive cell, 34.20 Å³ per atom, 8.13 g/cm³", "Neighbours: Pb has 6 Te at 3.25 Å [PbTe₆ octahedron]. Te has 6 Pb at 3.25 Å.", "Formation energy: −0.489 eV per atom, from fcc Pb (space group Fm-3m) and trigonal Te (space group P3_121).", "Magnetism: no moments survive from a start with parallel spins.", "Band gap (r²SCAN+rVV10): 1.02 eV, direct, at L.", "Band gap in r²SCAN+rVV10, with spin–orbit coupling: 0.09 eV, against 1.02 eV without it. With it the gap is direct, or nearly so. The gaps alone don't show whether the coupling has inverted the bands.", "In r²SCAN+rVV10 the coupling raises the formation energy by 0.095 eV per atom, to −0.394."]}, "run_times": {"this_calculation": ["r²SCAN+rVV10 single point, 3 runs (2 atoms): from 4 s (5×5×5 k-mesh) to 8 s (8×8×8 k-mesh) on 4 vCPUs (Intel Xeon), summing to 18 s.", "r²SCAN+rVV10 relaxation (2 atoms, 5×5×5 k-mesh, 5 steps): 10 s on 4 vCPUs (Intel Xeon).", "r²SCAN+rVV10 single point with band energies, 2 runs (2 atoms, 5×5×5 k-mesh): 2 s (bands at 47 k-points) and 8 s (bands at 13 k-points) on 4 vCPUs (Intel Xeon).", "r²SCAN+rVV10+SOC single point with band energies, 2 runs (2 atoms, 5×5×5 k-mesh): 15 s (bands at 9 k-points) and 38 s (with a search for the band edges over many further k-points) on 4 vCPUs (Intel Xeon).", "Together these used 6.1 vCPU-minutes."]}}